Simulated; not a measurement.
{"formula": "MgO", "space_group": "Fm-3m", "property": "shifts of the vibrations at Γ with pressure", "method": {"name": "harmonic modes at Γ, from force constants by perturbation theory in r²SCAN, in cells with 2% less and more volume, with the shape and atoms relaxed", "program": "The DFT code, with our own scripts for the modes and their slopes", "known_error": "In our tests on 14 insulators without moments, half of 62 measured slopes, all under 10 cm⁻¹ per GPa, were met within 0.4, and nine in ten within 1.1."}, "notes": ["A Grüneisen parameter is −d ln ν/d ln V, and a slope is that times the frequency over the bulk modulus, both at zero pressure and 0 K.", "Polar modes are taken at their transverse frequencies.", "In our tests, two codes' Grüneisen parameters differed by up to 0.15 for lines above 170 cm⁻¹, and mostly by up to 0.4 for those from 90 to 150, and none under 90 was compared.", "The remaining notes are on the crystal's structure and ground state.", "The gap in r²SCAN is typically 20 to 30% too narrow, by our tests."], "caution": "The crystal's structure or ground state is in some doubt; see the notes after the results.", "structure": {"cell": {"a": 4.204}, "sites": [["Mg", "4a", 0, 0, 0], ["O", "4b", 0.5, 0.5, 0.5]], "relaxed_in": "r²SCAN", "starting_structure": "a measured one from the Crystallography Open Database"}, "values": {"highest_mode_slope_cm-1_per_GPa": 5.7, "highest_mode_gruneisen_parameter": 2.36, "least_gruneisen_parameter_of_modes_from_50_cm-1": 2.36, "modes": [{"frequency_cm-1": 399, "symmetry": "T1u", "allowed_in": "infrared", "gruneisen_parameter": 2.36, "slope_cm-1_per_GPa": 5.7, "kinetic_energy_and_motion": "O 60%, Mg 40%"}], "bulk_modulus_GPa": 167}, "measured": ["The measured highest infrared-active phonon that isn't an LO mode is 396 cm⁻¹, at 295 K, by infrared reflectance, on a single crystal (Sun et al., arXiv:0704.2267, 2007).", "A measured frequency includes anharmonicity, which a harmonic one leaves out, and a mode that the measurement doesn't see can lie higher.", "Measured: bulk modulus 162.2 GPa (periclase).", "Measured: bulk modulus 160.3 GPa (ground-state structure, not zinc-blende).", "Measured: bulk modulus 162.8 GPa (rock salt, single crystal, 300 K, Brillouin light scattering with XRD)."], "ground_state": {"method": "r²SCAN", "program": "dft", "energy_above_hull_meV_per_atom": 0, "magnetic_order": "none"}, "notes_on_the_results": {"notes": ["A separate calculation of its harmonic spectrum, by frozen waves, found no imaginary mode at its own wavevectors.", "The remaining notes are on the crystal's structure and ground state.", "Learned potentials relaxed some other structures of this formula and put them higher, and DFT didn't calculate them, so one may still be lower."]}, "run_times": {"this_property": ["r²SCAN relaxation in a fixed cell, 3 runs (2 atoms, 2,000 k-points, 1 step): 1 to 5 s each on 4 vCPUs, summing to 7 s.", "r²SCAN DFPT Γ-point phonons with their ground state, 3 runs (2 atoms, 8×8×8 k-mesh): 6 to 7 s each on 4 vCPUs (Intel Xeon), summing to 19 s.", "Together these used 1.7 vCPU-minutes."]}}